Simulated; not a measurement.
{"formula": "EuTe", "space_group": "Fm-3m", "property": "relaxed structure and ground state", "method": {"name": "HSEsol", "program": "our DFT code", "in_general": "The crystal is relaxed with density functional theory in our DFT code, a plane-wave PAW code, using HSEsol, a hybrid of PBEsol with a quarter of exact exchange at short range, with spin. DFT starts from a learned potential's guess (PET-MAD or PET-OMat) where that lies near the starting structure, and from the starting structure too where the guess goes far. A few collinear magnetic orders are tried wherever a moment survives, and the relaxation keeps the starting symmetry unless such an order lowers it. All this is at 0 K, for perfectly ordered crystals, without zero-point energy, spin–orbit coupling, a Hubbard U or long-range dispersion forces. Here r²SCAN relaxes each crystal first and searches its magnetic orders. HSEsol then relaxes it again on a coarser k-mesh, and its energy is corrected to the usual mesh by the change that r²SCAN shows between the two. In HSE06, where we tested it, that leaves an error of about 2 meV per atom in an insulator, and up to 20 in a metal. Where both functionals give a crystal no moments and a gap of over 0.15 eV, and r²SCAN shows that the coarser mesh displaces its structure, that is corrected in the same way.", "caveats": ["Spin–orbit coupling, which is left out, may narrow this gap. In our tests on 257 tellurides, pooled over methods from PBE and r²SCAN to hybrids and G₀W₀, it took 0.2 eV off the gap in the median, and up to 0.6.", "With divalent europium a hybrid's gap can depend on the code. In HSE06, on the same structures of 18 such crystals, VASP's gap was 6 to about 75% narrower than that of our DFT code, with a median of 13%. The difference was mostly about 0.2 eV, so it matters most in narrow gaps. Our DFT code is probably nearer to HSE06's own result, since its all-electron and PAW gaps agreed within 3% in three such crystals, though no independent code has confirmed that.", "HSEsol keeps HSE06's screening length, which HSE06's authors chose partly by its agreement with 13 solids' measured band gaps, and this crystal may have been among them."]}, "notes": ["Eu's 4f electrons are in the valence. Functionals often place such levels poorly, and we haven't tested HSEsol on them."], "caution": "Some of these results are doubtful; see the notes after them.", "structure": {"cell": {"a": 6.542}, "sites": [["Eu", "4a", 0, 0, 0], ["Te", "4b", 0.5, 0.5, 0.5]], "relaxed_in": "HSEsol", "starting_structure": "a measured one from the Crystallography Open Database", "before_relaxation": {"space_group": "Fm-3m", "cell": {"a": 6.572}, "sites": [["Eu", "4a", 0, 0, 0], ["Te", "4b", 0.5, 0.5, 0.5]]}}, "values": {"volume_Å3_per_atom": 35.0, "density_g_per_cm3": 6.63, "formation_energy_eV_per_atom": -1.948, "band_gap_eV": 1.26, "least_direct_gap_eV": 1.6, "magnetic_order": "antiferromagnetic", "net_spin_moment_μB_per_formula_unit": 0.0, "largest_atomic_spin_moment_μB": 6.95}, "measured": ["Measured at an unlisted temperature: a = 6.572 Å (Klemm and Senff, Zeitschrift für anorganische und allgemeine Chemie, 1939; COD 1010578). Cells that old were often given in kX units, and so may be 0.2% too short. The relaxed volume is 1.4% smaller."], "notes_on_the_results": {"notes": ["Relaxed EuTe: space group Fm-3m, 2 atoms in the primitive cell, 35.00 Å³ per atom, 6.63 g/cm³", "Neighbours: Eu has 6 Te at 3.27 Å [EuTe₆ octahedron]. Te has 6 Eu at 3.27 Å.", "Formation energy: −1.948 eV per atom, from distorted bcc Eu (space group Cmme, antiferromagnetic in the lowest state that our search found in HSEsol) and trigonal Te (space group P3_121).", "Magnetism: antiferromagnetic, with no net moment. Spins are opposed in half of the Eu–Eu pairs at 4.63 Å and in all at 6.54 Å. The spins form alternating (111) layers, 3.8 Å apart. The pairs that Te bridges at over 140° are Eu–Te–Eu at 6.54 Å (180°), all opposed. The moments within atomic spheres, whose radii are about 0.4 of each atom's shortest bond and so grow with it, are Eu ±6.95 μB. r²SCAN searched the magnetic orders from five collinear starts, and its best with opposed spins was then relaxed in HSEsol, as were parallel spins. In HSEsol it lies 0.7 meV per Eu below them, which is too little to rank them. In r²SCAN itself, the best order with opposed spins lies 8.5 meV per Eu above parallel spins.", "HSEsol began from r²SCAN's result, and ran on a coarser k-mesh. r²SCAN makes this crystal a metal, unlike HSEsol, so it can't correct the energy for that mesh, which may leave it off by a few meV per atom.", "r²SCAN had relaxed the crystal to 35.31 Å³ per atom.", "Band gap (HSEsol): 1.26 eV, indirect. The least direct gap is 1.60 eV. That is in the zone of the magnetic cell, which is twice as large as the crystal's primitive cell and folds its bands. Spin–orbit coupling, which is left out, may narrow this gap. In our tests on 257 tellurides, pooled over methods from PBE and r²SCAN to hybrids and G₀W₀, it took 0.2 eV off the gap in the median, and up to 0.6. On this structure r²SCAN has no gap."]}, "run_times": {"this_calculation": ["Our DFT code, r²SCAN single point, 9 runs (spin-polarised): from 3 s (2 atoms, 5×5×5 k-mesh) to 59 s (8 atoms, 256 k-points, light settings) on 4 vCPUs (Intel Xeon), summing to 2.7 min.", "Our DFT code, r²SCAN single point, 2 runs (spin-polarised): 16 s (4 atoms, 1,728 k-points) and 23 s (8 atoms, 256 k-points, light settings) on 16 vCPUs.", "Our DFT code, r²SCAN relaxation, 3 runs (2 atoms, spin-polarised): from 24 s (11×11×11 k-mesh, 4 steps) to 34 s (14×14×14 k-mesh, 3 steps) on 4 vCPUs (Intel Xeon), summing to 83 s.", "Our DFT code, r²SCAN relaxation (4 atoms, 1,372 k-points, spin-polarised, 4 steps): 22 s on 16 vCPUs (Intel Xeon).", "Our DFT code, r²SCAN+U single point, 8 runs (spin-polarised): from 4 s (2 atoms, 5×5×5 k-mesh) to 35 s (8 atoms, 64 k-points, light settings) on 4 vCPUs, summing to 88 s.", "Our DFT code, HSEsol single point, 5 runs (spin-polarised): from 26 s (4 atoms, 108 k-points) to 16 min (4 atoms, 432 k-points) on 16 vCPUs, summing to 30 min.", "Our DFT code, PBEsol+U single point, 3 runs (spin-polarised): from 2 s (2 atoms, 4×4×4 k-mesh) to 3 s (4 atoms, 25 k-points) on 4 vCPUs (Intel Xeon), summing to 7 s.", "Our DFT code, PBEsol+U search for the lowest filling of the orbitals (2 atoms, 4×4×4 k-mesh, spin-polarised, light settings): 3 s on 4 vCPUs (Intel Xeon).", "Our DFT code, HSEsol relaxation, 2 runs (spin-polarised, 4 steps): 5.2 min (2 atoms, 864 k-points) and 19 min (4 atoms, 432 k-points) on 16 vCPUs (Intel Xeon).", "Our DFT code, r²SCAN single point with band energies, 3 runs (4 atoms, 1,728 k-points, spin-polarised): from 17 s (bands at 154 k-points) to 26 s (bands at 8 k-points) on 16 vCPUs (AMD EPYC), summing to 68 s.", "Together these used 15 vCPU-hours."]}}